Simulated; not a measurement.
{"material": "amorphous Pr₀.₈Be₀.₂O₀.₈₅N₀.₃₇ on GaN", "family": "amorphous insulators on GaN and silicon carbide", "design": {"channel": "GaN", "host": "Pr", "guest": "Be", "share": 0.2, "nitrogen": 0.3}, "what": "one periodic stack of amorphous Pr₀.₈Be₀.₂O₀.₈₅N₀.₃₇ and GaN(0001), with two interfaces", "formula": "Be10Ga120Pr40H18N140O49", "method": "Quenched from the melt with the learned potential PET-MAD, and partly relaxed in r²SCAN (our DFT code) with the channel's inner planes held. The barriers use this stack's line-up, HSE06 edges for the channel, and dielectric-dependent PBE0 edges for the vibrating glass. The channel is two mirrored halves, whose backs are capped with hydrogen and face each other across a gap.", "check_against_measurements": {"summary": "Barriers for holes were compared with 18 photoemission values from three groups, mostly of simple oxides on GaN. A change of insulator within one group's values was 0.63 eV off, against 1.03 eV for predicting no change, but among the metal oxides alone it was hardly better than predicting no change. Barriers for electrons failed the same check (1.6 eV off, no better than no change), and oxynitrides, the interface's own dipole and the other properties are unchecked.", "properties": {"barrier for holes": {"bar": "missed, with an error in a change of 0.63 eV, where 0.5 was allowed and predicting no change gives 1.03", "least_change_taken_as_resolved": "0.65 eV"}}, "failed": {"barrier for electrons": "an error in a change of 1.63 eV, against a bar of 0.50 and 1.60 for predicting no change"}}, "known_limit": "Against 12 measured cases on GaN and SiC, ten of this method's conduction edges were within about 0.8 eV, as often high as low. MgO's was about 3 eV too low, and that of an oxide of Al and Ti 1.5 eV too high. So a change in the barrier for electrons between insulators was no better than predicting none. Where our DFT code holds a lanthanide's 4f shell in the core, it uses pslibrary's PAW files with an added f projector. That projector was set by agreement with VASP, so a repeat in VASP isn't wholly independent.", "caveats": ["The learned potential treated Pr as La. DFT has Pr with its 4f shell in the core, so the edges leave out any 4f levels.", "By our own rule, a cell is partly crystallised if its cations' strongest Bragg peak is over half a perfect crystal's. Glassy ones have 0.15 to 0.4 of it, and some lie between.", "The hybrid's gaps of these glasses can miss those of real films by about 2 eV either way. Silica's is 9.9 eV against a measured 8.9 (Afanas'ev and Stesmans, 2000), and MgO's barriers on GaN are 2.3 eV for holes and 0.1 for electrons, against a measured 1.2 and 2.8 (Supardan and colleagues, 2019)."], "quench_ps": 13.8, "partly_crystallised": false, "strongest_bragg_peak_of_the_cations": 0.245, "barriers_ev": {"electrons": 0.553, "holes": -0.492}, "r2scan_gap_at_one_k_point_ev": 0.356, "largest_force_left_ev_angstrom": 0.449, "structure_from_learned_potential": {"lattice_angstrom": [[9.567, 5.524, 0.0], [-9.567, 5.524, 0.0], [0.0, 0.0, 49.268]], "sites_fractional": [["Ga", 0.9939, 0.5029, 0.5694], ["Ga", 0.1573, 0.8336, 0.5708], ["Ga", 0.9961, 0.02, 0.5703], ["Ga", 0.1437, 0.3188, 0.5678], ["Ga", 0.3368, 0.6641, 0.5675], ["Ga", 0.3239, 0.1617, 0.5699], ["Ga", 0.4887, 0.4907, 0.5688], ["Ga", 0.6614, 0.8424, 0.5687], ["Ga", 0.4986, 0.0043, 0.571], ["Ga", 0.6702, 0.3358, 0.5598], ["Ga", 0.8221, 0.6764, 0.5695], ["Ga", 0.8493, 0.1686, 0.5692], ["N", 0.1653, 0.6685, 0.5582], ["N", 0.3294, 0.9983, 0.558], ["N", 0.1671, 0.1674, 0.5549], ["N", 0.3206, 0.4877, 0.5566], ["N", 0.4951, 0.8387, 0.556], ["N", 0.4966, 0.327, 0.5564], ["N", 0.6509, 0.6664, 0.5568], ["N", 0.8274, 0.9981, 0.5544], ["N", 0.6739, 0.1682, 0.5577], ["N", 0.8314, 0.5112, 0.5563], ["N", 0.9941, 0.8431, 0.5585], ["N", 0.9945, 0.3421, 0.5543], ["Ga", 0.1669, 0.6673, 0.5172], ["Ga", 0.3328, 0.9993, 0.5174], ["Ga", 0.1666, 0.1662, 0.5157], ["Ga", 0.3312, 0.498, 0.5164], ["Ga", 0.4999, 0.8342, 0.5164], ["Ga", 0.4967, 0.3323, 0.5155], ["Ga", 0.6646, 0.6671, 0.5167], ["Ga", 0.833, 0.9992, 0.5156], ["Ga", 0.6677, 0.1634, 0.5161], ["Ga", 0.8364, 0.5042, 0.5155], ["Ga", 0.9999, 0.8357, 0.5175], ["Ga", 0.9995, 0.3346, 0.5154], ["N", 0.0, 0.5, 0.5038], ["N", 0.1667, 0.8333, 0.5038], ["N", 0.0, 0.0, 0.5038], ["N", 0.1667, 0.3333, 0.5038], ["N", 0.3333, 0.6667, 0.5038], ["N", 0.3333, 0.1667, 0.5038], ["N", 0.5, 0.5, 0.5038], ["N", 0.6667, 0.8333, 0.5038], ["N", 0.5, 0.0, 0.5038], ["N", 0.6667, 0.3333, 0.5038], ["N", 0.8333, 0.6667, 0.5038], ["N", 0.8333, 0.1667, 0.5038], ["Ga", 0.0, 0.5, 0.4641], ["Ga", 0.1667, 0.8333, 0.4641], ["Ga", 0.0, 0.0, 0.4641], ["Ga", 0.1667, 0.3333, 0.4641], ["Ga", 0.3333, 0.6667, 0.4641], ["Ga", 0.3333, 0.1667, 0.4641], ["Ga", 0.5, 0.5, 0.4641], ["Ga", 0.6667, 0.8333, 0.4641], ["Ga", 0.5, 0.0, 0.4641], ["Ga", 0.6667, 0.3333, 0.4641], ["Ga", 0.8333, 0.6667, 0.4641], ["Ga", 0.8333, 0.1667, 0.4641], ["N", 0.1667, 0.6667, 0.4511], ["N", 0.3333, 1.0, 0.4511], ["N", 0.1667, 0.1667, 0.4511], ["N", 0.3333, 0.5, 0.4511], ["N", 0.5, 0.8333, 0.4511], ["N", 0.5, 0.3333, 0.4511], ["N", 0.6667, 0.6667, 0.4511], ["N", 0.8333, 1.0, 0.4511], ["N", 0.6667, 0.1667, 0.4511], ["N", 0.8333, 0.5, 0.4511], ["N", 0.0, 0.8333, 0.4511], ["N", 1.0, 0.3333, 0.4511], ["Ga", 0.1667, 0.6667, 0.4113], ["Ga", 0.3333, 1.0, 0.4113], ["Ga", 0.1667, 0.1667, 0.4113], ["Ga", 0.3333, 0.5, 0.4113], ["Ga", 0.5, 0.8333, 0.4113], ["Ga", 0.5, 0.3333, 0.4113], ["Ga", 0.6667, 0.6667, 0.4113], ["Ga", 0.8333, 1.0, 0.4113], ["Ga", 0.6667, 0.1667, 0.4113], ["Ga", 0.8333, 0.5, 0.4113], ["Ga", 0.0, 0.8333, 0.4113], ["Ga", 1.0, 0.3333, 0.4113], ["N", 0.0, 0.5, 0.3984], ["N", 0.1667, 0.8333, 0.3984], ["N", 0.0, 0.0, 0.3984], ["N", 0.1667, 0.3333, 0.3984], ["N", 0.3333, 0.6667, 0.3984], ["N", 0.3333, 0.1667, 0.3984], ["N", 0.5, 0.5, 0.3984], ["N", 0.6667, 0.8333, 0.3984], ["N", 0.5, 0.0, 0.3984], ["N", 0.6667, 0.3333, 0.3984], ["N", 0.8333, 0.6667, 0.3984], ["N", 0.8333, 0.1667, 0.3984], ["Ga", 0.0, 0.5, 0.3586], ["Ga", 0.1667, 0.8333, 0.3586], ["Ga", 0.0, 0.0, 0.3586], ["Ga", 0.1667, 0.3333, 0.3586], ["Ga", 0.3333, 0.6667, 0.3586], ["Ga", 0.3333, 0.1667, 0.3586], ["Ga", 0.5, 0.5, 0.3586], ["Ga", 0.6667, 0.8333, 0.3586], ["Ga", 0.5, 0.0, 0.3586], ["Ga", 0.6667, 0.3333, 0.3586], ["Ga", 0.8333, 0.6667, 0.3586], ["Ga", 0.8333, 0.1667, 0.3586], ["N", 0.1667, 0.6667, 0.3456], ["N", 0.3333, 1.0, 0.3456], ["N", 0.1667, 0.1667, 0.3456], ["N", 0.3333, 0.5, 0.3456], ["N", 0.5, 0.8333, 0.3456], ["N", 0.5, 0.3333, 0.3456], ["N", 0.6667, 0.6667, 0.3456], ["N", 0.8333, 1.0, 0.3456], ["N", 0.6667, 0.1667, 0.3456], ["N", 0.8333, 0.5, 0.3456], ["N", 0.0, 0.8333, 0.3456], ["N", 1.0, 0.3333, 0.3456], ["H", 0.3333, 1.0, 0.3249], ["H", 0.1667, 0.1667, 0.3249], ["H", 0.3333, 0.5, 0.3249], ["H", 0.5, 0.8333, 0.3249], ["H", 0.6667, 0.6667, 0.3249], ["H", 0.6667, 0.1667, 0.3249], ["H", 0.8333, 0.5, 0.3249], ["H", 0.0, 0.8333, 0.3249], ["H", 1.0, 0.3333, 0.3249], ["Ga", 0.0001, 0.5083, 0.0094], ["Ga", 0.1917, 0.8381, 0.0026], ["Ga", 0.9856, 0.9952, 0.0005], ["Ga", 0.1414, 0.3135, 0.0003], ["Ga", 0.3194, 0.6414, 0.9978], ["Ga", 0.3343, 0.1665, 0.9985], ["Ga", 0.4962, 0.4949, 0.0], ["Ga", 0.6825, 0.831, 0.9998], ["Ga", 0.513, 0.0039, 0.9983], ["Ga", 0.6737, 0.3376, 0.9972], ["Ga", 0.8444, 0.6945, 0.0012], ["Ga", 0.8536, 0.1761, 0.0005], ["N", 0.1742, 0.6665, 0.0146], ["N", 0.351, 0.0101, 0.0134], ["N", 0.1635, 0.1579, 0.0125], ["N", 0.3223, 0.4819, 0.0123], ["N", 0.4995, 0.8218, 0.008], ["N", 0.504, 0.331, 0.0114], ["N", 0.664, 0.6603, 0.0141], ["N", 0.8291, 0.0023, 0.0157], ["N", 0.6802, 0.1739, 0.0109], ["N", 0.8334, 0.5125, 0.0112], ["N", 0.0204, 0.8424, 0.0132], ["N", 0.0001, 0.3441, 0.0168], ["Ga", 0.1699, 0.6686, 0.0546], ["Ga", 0.3368, 0.0032, 0.0529], ["Ga", 0.167, 0.1653, 0.0525], ["Ga", 0.3318, 0.4974, 0.0524], ["Ga", 0.5001, 0.8319, 0.0514], ["Ga", 0.5002, 0.3326, 0.0519], ["Ga", 0.6653, 0.6656, 0.0535], ["Ga", 0.8327, 0.0003, 0.0542], ["Ga", 0.6688, 0.1678, 0.0518], ["Ga", 0.8299, 0.5006, 0.0534], ["Ga", 0.0031, 0.8352, 0.0532], ["Ga", 0.0001, 0.3323, 0.0554], ["N", 0.0, 0.5, 0.0657], ["N", 0.1667, 0.8333, 0.0657], ["N", 0.0, 0.0, 0.0657], ["N", 0.1667, 0.3333, 0.0657], ["N", 0.3333, 0.6667, 0.0657], ["N", 0.3333, 0.1667, 0.0657], ["N", 0.5, 0.5, 0.0657], ["N", 0.6667, 0.8333, 0.0657], ["N", 0.5, 0.0, 0.0657], ["N", 0.6667, 0.3333, 0.0657], ["N", 0.8333, 0.6667, 0.0657], ["N", 0.8333, 0.1667, 0.0657], ["Ga", 0.0, 0.5, 0.1054], ["Ga", 0.1667, 0.8333, 0.1054], ["Ga", 0.0, 0.0, 0.1054], ["Ga", 0.1667, 0.3333, 0.1054], ["Ga", 0.3333, 0.6667, 0.1054], ["Ga", 0.3333, 0.1667, 0.1054], ["Ga", 0.5, 0.5, 0.1054], ["Ga", 0.6667, 0.8333, 0.1054], ["Ga", 0.5, 0.0, 0.1054], ["Ga", 0.6667, 0.3333, 0.1054], ["Ga", 0.8333, 0.6667, 0.1054], ["Ga", 0.8333, 0.1667, 0.1054], ["N", 0.1667, 0.6667, 0.1184], ["N", 0.3333, 1.0, 0.1184], ["N", 0.1667, 0.1667, 0.1184], ["N", 0.3333, 0.5, 0.1184], ["N", 0.5, 0.8333, 0.1184], ["N", 0.5, 0.3333, 0.1184], ["N", 0.6667, 0.6667, 0.1184], ["N", 0.8333, 1.0, 0.1184], ["N", 0.6667, 0.1667, 0.1184], ["N", 0.8333, 0.5, 0.1184], ["N", 0.0, 0.8333, 0.1184], ["N", 1.0, 0.3333, 0.1184], ["Ga", 0.1667, 0.6667, 0.1581], ["Ga", 0.3333, 1.0, 0.1581], ["Ga", 0.1667, 0.1667, 0.1581], ["Ga", 0.3333, 0.5, 0.1581], ["Ga", 0.5, 0.8333, 0.1581], ["Ga", 0.5, 0.3333, 0.1581], ["Ga", 0.6667, 0.6667, 0.1581], ["Ga", 0.8333, 1.0, 0.1581], ["Ga", 0.6667, 0.1667, 0.1581], ["Ga", 0.8333, 0.5, 0.1581], ["Ga", 0.0, 0.8333, 0.1581], ["Ga", 1.0, 0.3333, 0.1581], ["N", 0.0, 0.5, 0.1711], ["N", 0.1667, 0.8333, 0.1711], ["N", 0.0, 0.0, 0.1711], ["N", 0.1667, 0.3333, 0.1711], ["N", 0.3333, 0.6667, 0.1711], ["N", 0.3333, 0.1667, 0.1711], ["N", 0.5, 0.5, 0.1711], ["N", 0.6667, 0.8333, 0.1711], ["N", 0.5, 0.0, 0.1711], ["N", 0.6667, 0.3333, 0.1711], ["N", 0.8333, 0.6667, 0.1711], ["N", 0.8333, 0.1667, 0.1711], ["Ga", 0.0, 0.5, 0.2109], ["Ga", 0.1667, 0.8333, 0.2109], ["Ga", 0.0, 0.0, 0.2109], ["Ga", 0.1667, 0.3333, 0.2109], ["Ga", 0.3333, 0.6667, 0.2109], ["Ga", 0.3333, 0.1667, 0.2109], ["Ga", 0.5, 0.5, 0.2109], ["Ga", 0.6667, 0.8333, 0.2109], ["Ga", 0.5, 0.0, 0.2109], ["Ga", 0.6667, 0.3333, 0.2109], ["Ga", 0.8333, 0.6667, 0.2109], ["Ga", 0.8333, 0.1667, 0.2109], ["N", 0.1667, 0.6667, 0.2239], ["N", 0.3333, 1.0, 0.2239], ["N", 0.1667, 0.1667, 0.2239], ["N", 0.3333, 0.5, 0.2239], ["N", 0.5, 0.8333, 0.2239], ["N", 0.5, 0.3333, 0.2239], ["N", 0.6667, 0.6667, 0.2239], ["N", 0.8333, 1.0, 0.2239], ["N", 0.6667, 0.1667, 0.2239], ["N", 0.8333, 0.5, 0.2239], ["N", 0.0, 0.8333, 0.2239], ["N", 1.0, 0.3333, 0.2239], ["H", 0.3333, 1.0, 0.2446], ["H", 0.1667, 0.1667, 0.2446], ["H", 0.3333, 0.5, 0.2446], ["H", 0.5, 0.8333, 0.2446], ["H", 0.6667, 0.6667, 0.2446], ["H", 0.6667, 0.1667, 0.2446], ["H", 0.8333, 0.5, 0.2446], ["H", 0.0, 0.8333, 0.2446], ["H", 1.0, 0.3333, 0.2446], ["Be", 0.5034, 0.4926, 0.6749], ["O", 0.1043, 0.4359, 0.6497], ["Pr", 0.4751, 0.5421, 0.7421], ["Pr", 0.9435, 0.9861, 0.8257], ["Pr", 0.2953, 0.1901, 0.7079], ["O", 0.7266, 0.5556, 0.8985], ["Pr", 0.2029, 0.9812, 0.6426], ["Be", 0.9188, 0.9771, 0.8828], ["Pr", 0.2408, 0.6761, 0.7681], ["O", 0.0814, 0.7119, 0.8494], ["O", 0.7296, 0.9548, 0.8083], ["O", 0.3625, 0.9289, 0.7756], ["O", 0.9699, 0.4888, 0.607], ["N", 0.3935, 0.5291, 0.6614], ["Pr", 0.5719, 0.6634, 0.628], ["N", 0.9971, 0.207, 0.9711], ["Pr", 0.7458, 0.452, 0.857], ["O", 0.3515, 0.661, 0.7301], ["O", 0.6785, 0.2114, 0.7076], ["O", 0.9898, 0.9752, 0.9137], ["O", 0.9007, 0.103, 0.6938], ["O", 0.5649, 0.1387, 0.8019], ["O", 0.3083, 0.1605, 0.6079], ["O", 0.6988, 0.3604, 0.9586], ["O", 0.7898, 0.0358, 0.8891], ["O", 0.3403, 0.272, 0.7563], ["Pr", 0.5797, 0.6796, 0.8108], ["N", 0.2691, 0.8062, 0.6666], ["Pr", 0.9794, 0.2871, 0.871], ["O", 0.1301, 0.809, 0.6084], ["O", 0.4754, 0.4504, 0.6062], ["Pr", 0.8883, 0.2843, 0.6357], ["O", 0.2003, 0.4426, 0.8506], ["Pr", 0.2772, 0.3743, 0.9394], ["O", 0.7828, 0.6768, 0.606], ["Pr", 0.72, 0.582, 0.944], ["Pr", 0.5085, 0.1673, 0.9335], ["O", 0.7525, 0.3662, 0.6502], ["Pr", 0.1629, 0.9735, 0.7686], ["Pr", 0.9903, 0.4655, 0.9369], ["Pr", 0.3222, 0.3389, 0.8604], ["O", 0.9794, 0.2262, 0.8189], ["O", 0.253, 0.5719, 0.9614], ["Be", 0.0602, 0.2006, 0.6879], ["N", 0.0839, 0.1179, 0.8692], ["Be", 0.6346, 0.9668, 0.9025], ["N", 0.0867, 0.744, 0.7513], ["N", 0.6848, 0.6836, 0.7663], ["O", 0.6398, 0.5263, 0.6581], ["Be", 0.6262, 0.9869, 0.6199], ["N", 0.2451, 0.0063, 0.8982], ["O", 0.3762, 0.6538, 0.6041], ["Be", 0.4301, 0.9871, 0.8034], ["Be", 0.9963, 0.692, 0.8237], ["Be", 0.8182, 0.0334, 0.7816], ["N", 0.1299, 0.1577, 0.6629], ["Pr", 0.0986, 0.789, 0.7044], ["O", 0.7675, 0.263, 0.847], ["Pr", 0.8486, 0.0283, 0.9402], ["O", 0.6924, 0.0406, 0.6481], ["O", 0.9387, 0.4739, 0.8918], ["N", 0.5146, 0.0086, 0.9001], ["O", 0.4058, 0.4556, 0.9014], ["N", 0.517, 0.7512, 0.8509], ["Be", 0.1295, 0.054, 0.8942], ["Pr", 0.2147, 0.9696, 0.8444], ["Pr", 0.2802, 0.6773, 0.8579], ["O", 0.5314, 0.0413, 0.6082], ["O", 0.3688, 0.0255, 0.7161], ["Pr", 0.2387, 0.5536, 0.6901], ["O", 0.0853, 0.9848, 0.7233], ["Pr", 0.2406, 0.3376, 0.6312], ["O", 0.4912, 0.418, 0.7025], ["O", 0.9552, 0.5212, 0.703], ["O", 0.042, 0.418, 0.7691], ["Pr", 0.4981, 0.0108, 0.6797], ["O", 0.8829, 0.5401, 0.8151], ["N", 0.5506, 0.4547, 0.8342], ["O", 0.496, 0.5078, 0.9626], ["O", 0.2488, 0.8449, 0.9664], ["O", 0.3208, 0.1643, 0.9599], ["N", 0.7276, 0.6786, 0.7375], ["Pr", 0.6285, 0.699, 0.8844], ["Pr", 0.917, 0.2963, 0.7269], ["Pr", 0.9868, 0.7208, 0.892], ["N", 0.8392, 0.8422, 0.972], ["Pr", 0.1531, 0.2962, 0.7865], ["O", 0.2656, 0.1647, 0.8147], ["Pr", 0.564, 0.1083, 0.7506], ["O", 0.0757, 0.3381, 0.9156], ["N", 0.3761, 0.9105, 0.8319], ["Pr", 0.544, 0.2903, 0.6256], ["Pr", 0.6079, 0.0052, 0.846], ["O", 0.5448, 0.0229, 0.9607], ["N", 0.8586, 0.8264, 0.8652], ["Pr", 0.3987, 0.7943, 0.9396], ["O", 0.6747, 0.8913, 0.6058], ["Be", 0.3421, 0.9327, 0.8969], ["Pr", 0.8587, 0.6113, 0.7685], ["Pr", 0.1059, 0.9131, 0.9482], ["Pr", 0.2091, 0.6637, 0.627], ["N", 0.9728, 0.0349, 0.7755], ["Pr", 0.8335, 0.2987, 0.7999], ["N", 0.967, 0.8278, 0.6628], ["O", 0.6205, 0.8441, 0.9219], ["Pr", 0.8939, 0.9832, 0.6525], ["O", 0.4283, 0.1605, 0.662], ["N", 0.9639, 0.6707, 0.9391], ["O", 0.0318, 0.8273, 0.8078], ["N", 0.7744, 0.1056, 0.7575], ["N", 0.9953, 0.1771, 0.5978], ["O", 0.1392, 0.321, 0.7089], ["Pr", 0.8598, 0.941, 0.7333], ["O", 0.3674, 0.5425, 0.786], ["Pr", 0.7153, 0.4298, 0.6972], ["Pr", 0.8854, 0.6241, 0.6377], ["Pr", 0.4922, 0.3104, 0.796], ["O", 0.2595, 0.7654, 0.9007], ["O", 0.7021, 0.3609, 0.7626]]}, "structure_after_r2scan": {"lattice_angstrom": [[9.567, 5.524, 0.0], [-9.567, 5.524, 0.0], [0.0, 0.0, 49.268]], "sites_fractional": [["Ga", 0.9941, 0.5048, 0.569], ["Ga", 0.1598, 0.8331, 0.5709], ["Ga", 0.9985, 0.0179, 0.5699], ["Ga", 0.1445, 0.3182, 0.5676], ["Ga", 0.3378, 0.6632, 0.5675], ["Ga", 0.3303, 0.1656, 0.5703], ["Ga", 0.4895, 0.4865, 0.5682], ["Ga", 0.6636, 0.8413, 0.5686], ["Ga", 0.4999, 0.0025, 0.5712], ["Ga", 0.6754, 0.3322, 0.5741], ["Ga", 0.8214, 0.6713, 0.569], ["Ga", 0.8466, 0.1664, 0.5687], ["N", 0.1679, 0.6689, 0.5577], ["N", 0.33, 0.9982, 0.558], ["N", 0.1684, 0.1668, 0.5551], ["N", 0.3212, 0.487, 0.5563], ["N", 0.4966, 0.8362, 0.5558], ["N", 0.5001, 0.3263, 0.5566], ["N", 0.6513, 0.6655, 0.5565], ["N", 0.8305, 0.9974, 0.5545], ["N", 0.6731, 0.1636, 0.5575], ["N", 0.8309, 0.5084, 0.5565], ["N", 0.9954, 0.8413, 0.5585], ["N", 0.9951, 0.3415, 0.5545], ["Ga", 0.1665, 0.667, 0.5173], ["Ga", 0.3334, 0.9999, 0.5177], ["Ga", 0.1677, 0.1664, 0.516], ["Ga", 0.3318, 0.4977, 0.5166], ["Ga", 0.5002, 0.835, 0.5167], ["Ga", 0.5006, 0.3315, 0.5173], ["Ga", 0.6644, 0.6666, 0.5168], ["Ga", 0.8331, 0.9996, 0.5157], ["Ga", 0.6676, 0.1667, 0.5178], ["Ga", 0.832, 0.5001, 0.5172], ["Ga", 0.9995, 0.8349, 0.5177], ["Ga", 0.9991, 0.3347, 0.5157], ["N", 0.0, 0.5, 0.5038], ["N", 0.1667, 0.8333, 0.5038], ["N", 0.0, 0.0, 0.5038], ["N", 0.1667, 0.3333, 0.5038], ["N", 0.3333, 0.6667, 0.5038], ["N", 0.3333, 0.1667, 0.5038], ["N", 0.5, 0.5, 0.5038], ["N", 0.6667, 0.8333, 0.5038], ["N", 0.5, 0.0, 0.5038], ["N", 0.6667, 0.3333, 0.5038], ["N", 0.8333, 0.6667, 0.5038], ["N", 0.8333, 0.1667, 0.5038], ["Ga", 0.0, 0.5, 0.4641], ["Ga", 0.1667, 0.8333, 0.4641], ["Ga", 0.0, 0.0, 0.4641], ["Ga", 0.1667, 0.3333, 0.4641], ["Ga", 0.3333, 0.6667, 0.4641], ["Ga", 0.3333, 0.1667, 0.4641], ["Ga", 0.5, 0.5, 0.4641], ["Ga", 0.6667, 0.8333, 0.4641], ["Ga", 0.5, 0.0, 0.4641], ["Ga", 0.6667, 0.3333, 0.4641], ["Ga", 0.8333, 0.6667, 0.4641], ["Ga", 0.8333, 0.1667, 0.4641], ["N", 0.1667, 0.6667, 0.4511], ["N", 0.3333, 1.0, 0.4511], ["N", 0.1667, 0.1667, 0.4511], ["N", 0.3333, 0.5, 0.4511], ["N", 0.5, 0.8333, 0.4511], ["N", 0.5, 0.3333, 0.4511], ["N", 0.6667, 0.6667, 0.4511], ["N", 0.8333, 1.0, 0.4511], ["N", 0.6667, 0.1667, 0.4511], ["N", 0.8333, 0.5, 0.4511], ["N", 0.0, 0.8333, 0.4511], ["N", 1.0, 0.3333, 0.4511], ["Ga", 0.1667, 0.6667, 0.4113], ["Ga", 0.3333, 1.0, 0.4113], ["Ga", 0.1667, 0.1667, 0.4113], ["Ga", 0.3333, 0.5, 0.4113], ["Ga", 0.5, 0.8333, 0.4113], ["Ga", 0.5, 0.3333, 0.4113], ["Ga", 0.6667, 0.6667, 0.4113], ["Ga", 0.8333, 1.0, 0.4113], ["Ga", 0.6667, 0.1667, 0.4113], ["Ga", 0.8333, 0.5, 0.4113], ["Ga", 0.0, 0.8333, 0.4113], ["Ga", 1.0, 0.3333, 0.4113], ["N", 0.0, 0.5, 0.3984], ["N", 0.1667, 0.8333, 0.3984], ["N", 0.0, 0.0, 0.3984], ["N", 0.1667, 0.3333, 0.3984], ["N", 0.3333, 0.6667, 0.3984], ["N", 0.3333, 0.1667, 0.3984], ["N", 0.5, 0.5, 0.3984], ["N", 0.6667, 0.8333, 0.3984], ["N", 0.5, 0.0, 0.3984], ["N", 0.6667, 0.3333, 0.3984], ["N", 0.8333, 0.6667, 0.3984], ["N", 0.8333, 0.1667, 0.3984], ["Ga", 0.0, 0.5, 0.3586], ["Ga", 0.1667, 0.8333, 0.3586], ["Ga", 0.0, 0.0, 0.3586], ["Ga", 0.1667, 0.3333, 0.3586], ["Ga", 0.3333, 0.6667, 0.3586], ["Ga", 0.3333, 0.1667, 0.3586], ["Ga", 0.5, 0.5, 0.3586], ["Ga", 0.6667, 0.8333, 0.3586], ["Ga", 0.5, 0.0, 0.3586], ["Ga", 0.6667, 0.3333, 0.3586], ["Ga", 0.8333, 0.6667, 0.3586], ["Ga", 0.8333, 0.1667, 0.3586], ["N", 0.1667, 0.6667, 0.3456], ["N", 0.3333, 1.0, 0.3456], ["N", 0.1667, 0.1667, 0.3456], ["N", 0.3333, 0.5, 0.3456], ["N", 0.5, 0.8333, 0.3456], ["N", 0.5, 0.3333, 0.3456], ["N", 0.6667, 0.6667, 0.3456], ["N", 0.8333, 1.0, 0.3456], ["N", 0.6667, 0.1667, 0.3456], ["N", 0.8333, 0.5, 0.3456], ["N", 0.0, 0.8333, 0.3456], ["N", 1.0, 0.3333, 0.3456], ["H", 0.3333, 1.0, 0.3249], ["H", 0.1667, 0.1667, 0.3249], ["H", 0.3333, 0.5, 0.3249], ["H", 0.5, 0.8333, 0.3249], ["H", 0.6667, 0.6667, 0.3249], ["H", 0.6667, 0.1667, 0.3249], ["H", 0.8333, 0.5, 0.3249], ["H", 0.0, 0.8333, 0.3249], ["H", 1.0, 0.3333, 0.3249], ["Ga", 0.9974, 0.5085, 0.0065], ["Ga", 0.1927, 0.8402, 0.0004], ["Ga", 0.9815, 0.0084, 0.9978], ["Ga", 0.1413, 0.3108, 0.0018], ["Ga", 0.3181, 0.6394, 0.9983], ["Ga", 0.3272, 0.1656, 0.9996], ["Ga", 0.4981, 0.4979, 0.9996], ["Ga", 0.6844, 0.8307, 0.9987], ["Ga", 0.5132, 0.0027, 0.9992], ["Ga", 0.6653, 0.3338, 0.997], ["Ga", 0.841, 0.6965, 0.9979], ["Ga", 0.8493, 0.1723, 0.001], ["N", 0.1714, 0.6666, 0.0137], ["N", 0.3505, 0.0101, 0.0132], ["N", 0.1626, 0.1576, 0.0147], ["N", 0.322, 0.4812, 0.0127], ["N", 0.4977, 0.8192, 0.0083], ["N", 0.4996, 0.3309, 0.0119], ["N", 0.6636, 0.6602, 0.0142], ["N", 0.8227, 0.0001, 0.0164], ["N", 0.6781, 0.1748, 0.0116], ["N", 0.8301, 0.5109, 0.0101], ["N", 0.0206, 0.8435, 0.0112], ["N", 0.9979, 0.3459, 0.016], ["Ga", 0.1692, 0.6687, 0.0536], ["Ga", 0.336, 0.0026, 0.0525], ["Ga", 0.1664, 0.1646, 0.0531], ["Ga", 0.332, 0.4972, 0.0523], ["Ga", 0.5007, 0.831, 0.0509], ["Ga", 0.4995, 0.3328, 0.0517], ["Ga", 0.6661, 0.6659, 0.0529], ["Ga", 0.8325, 0.9995, 0.0541], ["Ga", 0.6688, 0.1682, 0.0517], ["Ga", 0.8293, 0.5013, 0.0521], ["Ga", 0.0033, 0.8358, 0.0513], ["Ga", 0.9998, 0.3333, 0.0546], ["N", 0.0, 0.5, 0.0657], ["N", 0.1667, 0.8333, 0.0657], ["N", 0.0, 0.0, 0.0657], ["N", 0.1667, 0.3333, 0.0657], ["N", 0.3333, 0.6667, 0.0657], ["N", 0.3333, 0.1667, 0.0657], ["N", 0.5, 0.5, 0.0657], ["N", 0.6667, 0.8333, 0.0657], ["N", 0.5, 0.0, 0.0657], ["N", 0.6667, 0.3333, 0.0657], ["N", 0.8333, 0.6667, 0.0657], ["N", 0.8333, 0.1667, 0.0657], ["Ga", 0.0, 0.5, 0.1054], ["Ga", 0.1667, 0.8333, 0.1054], ["Ga", 0.0, 0.0, 0.1054], ["Ga", 0.1667, 0.3333, 0.1054], ["Ga", 0.3333, 0.6667, 0.1054], ["Ga", 0.3333, 0.1667, 0.1054], ["Ga", 0.5, 0.5, 0.1054], ["Ga", 0.6667, 0.8333, 0.1054], ["Ga", 0.5, 0.0, 0.1054], ["Ga", 0.6667, 0.3333, 0.1054], ["Ga", 0.8333, 0.6667, 0.1054], ["Ga", 0.8333, 0.1667, 0.1054], ["N", 0.1667, 0.6667, 0.1184], ["N", 0.3333, 1.0, 0.1184], ["N", 0.1667, 0.1667, 0.1184], ["N", 0.3333, 0.5, 0.1184], ["N", 0.5, 0.8333, 0.1184], ["N", 0.5, 0.3333, 0.1184], ["N", 0.6667, 0.6667, 0.1184], ["N", 0.8333, 1.0, 0.1184], ["N", 0.6667, 0.1667, 0.1184], ["N", 0.8333, 0.5, 0.1184], ["N", 0.0, 0.8333, 0.1184], ["N", 1.0, 0.3333, 0.1184], ["Ga", 0.1667, 0.6667, 0.1581], ["Ga", 0.3333, 1.0, 0.1581], ["Ga", 0.1667, 0.1667, 0.1581], ["Ga", 0.3333, 0.5, 0.1581], ["Ga", 0.5, 0.8333, 0.1581], ["Ga", 0.5, 0.3333, 0.1581], ["Ga", 0.6667, 0.6667, 0.1581], ["Ga", 0.8333, 1.0, 0.1581], ["Ga", 0.6667, 0.1667, 0.1581], ["Ga", 0.8333, 0.5, 0.1581], ["Ga", 0.0, 0.8333, 0.1581], ["Ga", 1.0, 0.3333, 0.1581], ["N", 0.0, 0.5, 0.1711], ["N", 0.1667, 0.8333, 0.1711], ["N", 0.0, 0.0, 0.1711], ["N", 0.1667, 0.3333, 0.1711], ["N", 0.3333, 0.6667, 0.1711], ["N", 0.3333, 0.1667, 0.1711], ["N", 0.5, 0.5, 0.1711], ["N", 0.6667, 0.8333, 0.1711], ["N", 0.5, 0.0, 0.1711], ["N", 0.6667, 0.3333, 0.1711], ["N", 0.8333, 0.6667, 0.1711], ["N", 0.8333, 0.1667, 0.1711], ["Ga", 0.0, 0.5, 0.2109], ["Ga", 0.1667, 0.8333, 0.2109], ["Ga", 0.0, 0.0, 0.2109], ["Ga", 0.1667, 0.3333, 0.2109], ["Ga", 0.3333, 0.6667, 0.2109], ["Ga", 0.3333, 0.1667, 0.2109], ["Ga", 0.5, 0.5, 0.2109], ["Ga", 0.6667, 0.8333, 0.2109], ["Ga", 0.5, 0.0, 0.2109], ["Ga", 0.6667, 0.3333, 0.2109], ["Ga", 0.8333, 0.6667, 0.2109], ["Ga", 0.8333, 0.1667, 0.2109], ["N", 0.1667, 0.6667, 0.2239], ["N", 0.3333, 1.0, 0.2239], ["N", 0.1667, 0.1667, 0.2239], ["N", 0.3333, 0.5, 0.2239], ["N", 0.5, 0.8333, 0.2239], ["N", 0.5, 0.3333, 0.2239], ["N", 0.6667, 0.6667, 0.2239], ["N", 0.8333, 1.0, 0.2239], ["N", 0.6667, 0.1667, 0.2239], ["N", 0.8333, 0.5, 0.2239], ["N", 0.0, 0.8333, 0.2239], ["N", 1.0, 0.3333, 0.2239], ["H", 0.3333, 1.0, 0.2446], ["H", 0.1667, 0.1667, 0.2446], ["H", 0.3333, 0.5, 0.2446], ["H", 0.5, 0.8333, 0.2446], ["H", 0.6667, 0.6667, 0.2446], ["H", 0.6667, 0.1667, 0.2446], ["H", 0.8333, 0.5, 0.2446], ["H", 0.0, 0.8333, 0.2446], ["H", 1.0, 0.3333, 0.2446], ["Be", 0.506, 0.4974, 0.6742], ["O", 0.0976, 0.4304, 0.6504], ["Pr", 0.4892, 0.5408, 0.7412], ["Pr", 0.981, 0.0164, 0.8219], ["Pr", 0.3061, 0.1859, 0.7066], ["O", 0.735, 0.57, 0.8911], ["Pr", 0.2105, 0.982, 0.6422], ["Be", 0.9776, 0.991, 0.879], ["Pr", 0.2549, 0.6744, 0.7666], ["O", 0.0964, 0.7168, 0.8487], ["O", 0.7681, 0.9993, 0.8076], ["O", 0.3762, 0.9209, 0.776], ["O", 0.9839, 0.5007, 0.6069], ["N", 0.3955, 0.5345, 0.6611], ["Pr", 0.5701, 0.6636, 0.6268], ["N", 0.9983, 0.1814, 0.9751], ["Pr", 0.7639, 0.4614, 0.8509], ["O", 0.37, 0.6596, 0.7295], ["O", 0.6821, 0.2047, 0.7063], ["O", 0.9935, 0.9866, 0.9123], ["O", 0.9092, 0.0964, 0.6932], ["O", 0.5792, 0.1327, 0.8009], ["O", 0.3068, 0.1622, 0.6083], ["O", 0.6512, 0.3315, 0.959], ["O", 0.7659, 0.0685, 0.8879], ["O", 0.357, 0.2798, 0.7541], ["Pr", 0.5902, 0.6631, 0.8087], ["N", 0.2667, 0.7931, 0.6686], ["Pr", 0.9863, 0.2995, 0.8701], ["O", 0.133, 0.8078, 0.6085], ["O", 0.4685, 0.4517, 0.6058], ["Pr", 0.8812, 0.2895, 0.6329], ["O", 0.2223, 0.462, 0.8624], ["Pr", 0.276, 0.3596, 0.9411], ["O", 0.7809, 0.6843, 0.6051], ["Pr", 0.6891, 0.5348, 0.9367], ["Pr", 0.4611, 0.1295, 0.9368], ["O", 0.7629, 0.3824, 0.652], ["Pr", 0.1784, 0.9675, 0.7667], ["Pr", 0.0572, 0.5243, 0.9298], ["Pr", 0.3425, 0.3512, 0.861], ["O", 0.031, 0.2576, 0.8188], ["O", 0.2589, 0.5733, 0.9617], ["Be", 0.0687, 0.1968, 0.6881], ["N", 0.1281, 0.1284, 0.8704], ["Be", 0.6234, 0.9746, 0.9026], ["N", 0.1009, 0.7413, 0.7507], ["N", 0.7019, 0.6788, 0.7654], ["O", 0.6387, 0.529, 0.6568], ["Be", 0.6227, 0.9807, 0.6199], ["N", 0.2145, 0.9579, 0.9038], ["O", 0.3739, 0.6508, 0.6039], ["Be", 0.4426, 0.984, 0.8033], ["Be", 0.0195, 0.7038, 0.8213], ["Be", 0.8379, 0.036, 0.7786], ["N", 0.1418, 0.1584, 0.6629], ["Pr", 0.0946, 0.7795, 0.7036], ["O", 0.7884, 0.2712, 0.8438], ["Pr", 0.8687, 0.0719, 0.9342], ["O", 0.6959, 0.043, 0.6473], ["O", 0.9542, 0.4835, 0.8874], ["N", 0.4793, 0.9751, 0.9044], ["O", 0.4172, 0.3954, 0.9065], ["N", 0.5404, 0.7562, 0.8498], ["Be", 0.1534, 0.0566, 0.8972], ["Pr", 0.2283, 0.9731, 0.844], ["Pr", 0.3064, 0.697, 0.8593], ["O", 0.5099, 0.0106, 0.6089], ["O", 0.3809, 0.0274, 0.7182], ["Pr", 0.2461, 0.5537, 0.6901], ["O", 0.0972, 0.9824, 0.7215], ["Pr", 0.2352, 0.3359, 0.631], ["O", 0.4931, 0.4191, 0.701], ["O", 0.9411, 0.5207, 0.7079], ["O", 0.0468, 0.4159, 0.7657], ["Pr", 0.5016, 0.0072, 0.6799], ["O", 0.9048, 0.5548, 0.8116], ["N", 0.5606, 0.4496, 0.8309], ["O", 0.4961, 0.5166, 0.9627], ["O", 0.2495, 0.8554, 0.9643], ["O", 0.2939, 0.1649, 0.9619], ["N", 0.7415, 0.6728, 0.7366], ["Pr", 0.6779, 0.7484, 0.8825], ["Pr", 0.9175, 0.2879, 0.7241], ["Pr", 0.9873, 0.7211, 0.8889], ["N", 0.8327, 0.8433, 0.9724], ["Pr", 0.1709, 0.3006, 0.7797], ["O", 0.2707, 0.1546, 0.8116], ["Pr", 0.5738, 0.1, 0.7503], ["O", 0.0427, 0.3056, 0.9196], ["N", 0.3953, 0.9202, 0.8331], ["Pr", 0.5427, 0.3082, 0.6286], ["Pr", 0.6324, 0.0149, 0.8432], ["O", 0.5517, 0.0194, 0.9626], ["N", 0.895, 0.8521, 0.8617], ["Pr", 0.427, 0.7973, 0.942], ["O", 0.6787, 0.8906, 0.6058], ["Be", 0.3123, 0.8909, 0.9026], ["Pr", 0.8691, 0.5888, 0.7634], ["Pr", 0.0647, 0.8855, 0.9488], ["Pr", 0.2096, 0.6608, 0.6278], ["N", 0.9893, 0.0383, 0.7731], ["Pr", 0.8499, 0.2856, 0.7972], ["N", 0.9721, 0.8295, 0.6615], ["O", 0.6404, 0.8634, 0.9209], ["Pr", 0.903, 0.991, 0.6513], ["O", 0.4265, 0.1499, 0.6641], ["N", 0.9373, 0.6513, 0.9386], ["O", 0.0643, 0.8479, 0.8083], ["N", 0.7866, 0.0988, 0.7547], ["N", 0.9985, 0.1799, 0.5984], ["O", 0.1437, 0.3172, 0.7092], ["Pr", 0.8721, 0.9335, 0.7317], ["O", 0.3766, 0.5377, 0.7857], ["Pr", 0.7112, 0.4213, 0.6964], ["Pr", 0.8857, 0.6273, 0.6356], ["Pr", 0.4982, 0.2976, 0.7939], ["O", 0.2452, 0.7218, 0.9064], ["O", 0.7069, 0.3439, 0.7619]]}, "definitions": "The barrier for holes is the channel's valence edge less the insulator's, and that for electrons is the insulator's conduction edge less the channel's. By our own rule, the glass's valence edge passes over one filled level for every 20 anions, which in oxides usually puts it 0.2 to 0.7 eV under the highest, and with nitrogen can put it further. Its conduction edge passes over up to as many empty levels that are spread over fewer than ten atoms.", "run_times": ["r²SCAN and HSE06 on the channel's crystal in our DFT code (4 atoms): 11 s on 16 vCPUs (Intel Xeon).", "melt, quench and vibrations of the glass with PET-MAD, 6 runs (100 atoms): 1,668 to 1,767 s each on 4 vCPUs (AMD EPYC).", "r²SCAN relaxation of the glass in our DFT code, 6 runs (100 atoms): 410 to 947 s each on 16 vCPUs (AMD EPYC, Intel Xeon).", "levels of the glass in our DFT code, once with HSE06 and twice with dielectric-dependent PBE0, 6 runs (100 atoms): 228 to 587 s each on 16 vCPUs (AMD EPYC, Intel Xeon).", "melt and quench of the insulator on the channel with PET-MAD, 10 runs (287 atoms): 1,075 to 1,785 s each on 16 vCPUs (AMD EPYC).", "r²SCAN relaxation of the stack in our DFT code, 10 runs (377 atoms): 597 to 1,697 s each on 16 vCPUs (AMD EPYC, Intel Xeon)."]}